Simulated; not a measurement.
{"formula": "Ti4Zn3Ga", "space_group": "Pmmm", "property": "magnetic ground state among collinear orders", "method": {"name": "r²SCAN", "program": "dft", "known_error": "On metals with no moment on V to Ni or in an f shell in our tests, it told rightly whether a magnet has a net moment or is an antiferromagnet in 4 of 7, gave moments to 7 of 18 that have no magnetic order, and made weak magnets' moments several times too large. Its competing phases and elements may have used any of our builds. Put on one zero, their energies agreed within 0.13 meV per atom in nine of ten, but about one magnetic run in fifty ended in another state."}, "notes": ["The moments are spins alone, and a site's is that within a sphere whose radius is about 0.4 of its atom's shortest bond.", "A label such as Ti1 counts that element's sites, in the structure's order.", "r²SCAN can give a metal moments that are too large, or that the real one lacks, and can choose the wrong order."], "caution": "Some of these results are doubtful; see the notes after them.", "values": {"magnetic_order": "antiferromagnetic", "kind_of_order_is_decided_in_this_method": true, "net_moment_μB_per_formula_unit": 0.0, "site_moments_μB": {"Ti1": [0.78, -0.78], "Ti2": [0.82, -0.82], "Ti3": [0.78, -0.78]}, "list_of_orders": [{"order": "the ground state's order (spins opposed in none of the Ti1–Ti3 pairs at 2.81 Å, none of the Ti2–Ti3 pairs at 2.82 Å and all of the Ti1–Ti1 pairs at 3.90 Å)", "energy_meV_per_magnetic_atom": -8.2}, {"order": "parallel spins", "energy_meV_per_magnetic_atom": 0}, {"order": "spins opposed in none of the Ti1–Ti3 pairs at 2.81 Å, all of the Ti2–Ti3 pairs at 2.82 Å and all of the Ti1–Ti1 pairs at 3.90 Å (0.6 μB on Ti)", "energy_meV_per_magnetic_atom": 16.0}, {"order": "spins opposed in all of the Ti1–Ti3 pairs at 2.81 Å, none of the Ti2–Ti3 pairs at 2.82 Å and none of the Ti1–Ti1 pairs at 3.90 Å (0.6 μB on Ti)", "energy_meV_per_magnetic_atom": 22}]}, "structure": {"cell": {"a": 3.901, "b": 3.979, "c": 7.958}, "sites": [["Ti", "1a", 0, 0, 0], ["Ti", "1c", 0, 0, 0.5], ["Ti", "2r", 0, 0.5, 0.2497], ["Zn", "1f", 0.5, 0.5, 0], ["Zn", "2s", 0.5, 0, 0.2473], ["Ga", "1h", 0.5, 0.5, 0.5]], "relaxed_in": "r²SCAN", "starting_structure": "a calculated one from the Alexandria database"}, "ground_state": {"method": "r²SCAN", "program": "dft", "energy_above_hull_meV_per_atom": 8}, "notes_on_the_results": {"notes": ["By their coarse meshes of k-points, the list's energies can be several meV off.", "Spins are parallel out to 2.82 Å, and opposed in all of the Ti1–Ti1 pairs at 3.90 Å and in all of the Ti2–Ti2 pairs at 3.90 Å. The spins form alternating (100) layers, 3.9 Å apart.", "This is the lowest state found from 23 collinear starts. The list's distances and energies, per Ti, are from rougher runs with fewer k-points, on the structure relaxed from parallel spins. With the two compared states relaxed and with the full k-points, this state lies 8.0 meV per Ti below parallel spins. The list leaves out further states, from +16.5 up."]}}